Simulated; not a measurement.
{"fragment": "Cl", "formula": "Cl", "covered_by": "I*, 10 in the cell, or 6.5 a nm²", "face": "TaSi₂(10-12)", "about": "Part of a network of reactions for the thermal atomic layer deposition of TaSi2 on itself. The slab was cut from the crystal at rev-vdW-DF2's lattice (a = 4.800, c = 6.586 Å), and is 7.6 Å thick, with its lowest 52% of atoms held and Si outermost. In rev-vdW-DF2 it had the lowest surface energy of 24 endings of 6 low-index faces that aren't polar, each in its smallest cell, at chemical potentials midway between those of the film's equilibria with its two neighbouring solids. In rev-vdW-DF2's tests of this slab with Cl, CO and an adatom, a finer k-mesh than the energies' moved an energy of adsorption by up to 0.009 eV (0.6%), a wider cell (where the site was the same) by 0.01 eV (0.7%), and more held layers by 0.06 eV (3.8%), where the percentages are of those energies' mean size.", "method": "Plane-wave PAW DFT in our DFT code. rev-vdW-DF2 made the structures and vibrations, from starts that learned potentials proposed, and r²SCAN+rVV10, optB88-vdW and RPBE are single points on those structures. optB88-vdW is close kin to rev-vdW-DF2, so their agreement shows little. RPBE has no dispersion, so it binds large fragments too weakly, to the slab and to each other. A star marks what is adsorbed. Energies are electronic, with no zero-point energy unless they say so. PET-MAD ran with D3 dispersion. The slab is Ta27Si60, with its lowest 45 atoms held, in a cell of 1.53 nm² by 22.5 Å, with a dipole correction. Its k-mesh is 2×2 shifted for structures and 3×3 shifted for energies, which are extrapolated from a Gaussian smearing of 0.2 eV. Each energy had a search for lower electronic states. rev-vdW-DF2's also tested for a magnet, and the other methods have spin only where it found one. In a bond or a structure the slab's atoms are marked (s) and the layer's (l), and z is from the slab's highest atom under the layer alone. Atoms count as bonded within 1.22 times the sum of their covalent radii plus 0.1 Å, and hollows of different stacking aren't told apart. Wavenumbers are with the slab held still, so by the reduced mass the stretch of a bond to one of its atoms is too low, by up to about half where that atom is much the lighter. The layer is held still too, so the stretch of a heavy atom's bond to one of its light atoms can be several times too low. The layer's copies are spectators, and whatever the equation names is added to them. Every structure has that same count, which stay whole on the slab but are arranged anew, and its energy is taken against the layer alone, as its own search arranged it, which needn't be the lowest way. What is added can squeeze the spectators into the rest of a small cell, which can cost more than on a wide face at this coverage. Only a metal atom that is added, bare or in a complex, may bond to spectators, and not if one of its ligands is their like. Any other bond to one counts as another species, and so as another step. Whether such a layer would form, or last at a process's temperature, isn't tested here.", "the_layer_alone_in_rev-vdW-DF2": {"copies_by_their_bonds": {"I to 1 Si and 1 Ta": 5, "I to 1 Si": 4, "I to 1 Ta": 1}, "it_rebuilds_the_face": "It moves atoms of the slab by up to about 0.8 Å."}, "known_errors": ["Against 9 binding energies of H, O and small molecules on Ru, Rh and Ir, derived from measurements, the mean absolute error was 0.33 eV (29% of the mean size) in rev-vdW-DF2, 0.49 (43%) in r²SCAN+rVV10, 0.33 (29%) in optB88-vdW and 0.29 (25%) in RPBE. In rev-vdW-DF2, all of them were too strong. RPBE's error is mostly that of NH₃ and two alkanes, which it binds too weakly or not at all. In rev-vdW-DF2, 7 differences between them of over 0.2 eV (0.61 on average) were 25% off, and 100% had the right sign. So rev-vdW-DF2 missed our pass mark (0.2 eV and 25%, with differences under 50% off and 85% right in sign). Trends between faces are barely tested. No measured case had a halogen, a precursor or a large ligand, or was on Mo or a compound.", "That check is of clean faces. Among spectators only two values were checked, water's binding among O on Ru and CO's barrier to burning among O on Rh (with 0.44 of a layer, against the measured 0.5), and the mean absolute error was 0.18 eV (20% of the mean size) in rev-vdW-DF2, 0.33 (37%) in r²SCAN+rVV10, 0.18 (21%) in optB88-vdW and 0.27 (30%) in RPBE. These are too few for a pass.", "A lower arrangement may exist. A fragment that is no step's reactant has seldom had such a start.", "Of 161 random states and tops on covered faces, a search twice as long from another seed found one lower by over 0.1 eV for 29 (18%), by 1.12 eV at most, and only a higher one for 25. It found one for 1 of the 2 that had none.", "In 14 random cases with no spin in the narrower cells, VASP's r²SCAN+rVV10 gave the saddles' heights over their two ends within 0.008 eV of this program's on average (1.0% of their mean size), and 0.04 eV at worst."], "search": "The learned potential PET-MAD relaxed 118 starts, and then 64 changes to the lowest. Some were set aside, as two spectators came within bonding distance (11 starts); it bonded to a spectator (5 starts); one of the slab's atoms left its site (1 start). Another learned potential relaxed the lowest again. DFT relaxed 5 of the proposed structures.", "reaction": "Cl(g) → Cl*", "its_energy_eV": {"covered": {"rev-vdW-DF2": -2.81, "r²SCAN+rVV10": -2.92, "optB88-vdW": -2.75, "RPBE": -1.99, "range": "0.93 eV, 36% of their mean size (0.17 eV without RPBE)", "signs": "agree"}, "clean": {"rev-vdW-DF2": -3.62, "r²SCAN+rVV10": -3.72, "optB88-vdW": -3.57, "RPBE": -3.11}}, "rise_from_the_clean_face_eV": {"rev-vdW-DF2": 0.81, "r²SCAN+rVV10": 0.8, "optB88-vdW": 0.82, "RPBE": 1.12, "range": "0.32 eV, 36% of their mean size (0.02 eV without RPBE)", "signs": "agree"}, "in_rev-vdW-DF2": {"bonded": "Cl to 2 Si and 1 Ta", "bonded_on_the_clean_face": "Cl to 1 Si and 1 Ta", "bonds_to_the_slab_Å": {"Cl1–Si(s)": [2.28, 2.68], "Cl1–Ta(s)": [2.62]}, "bader_charge_e": -0.7, "work_function_eV": {"the_layer_alone": 4.92, "with_it": 4.82}, "wavenumbers_cm-1": "143 179 239", "to_the_nearest_spectators_Å": ["Cl1–I(l) 3.42", "Cl1–I(l) 3.50", "Cl1–I(l) 3.55"], "structure_Å": "Cl1 0.00 0.00 0.35; Ta(s) -0.58 -1.48 -1.74; Si(s) 0.46 1.94 -0.76; Si(s) -2.62 -0.47 0.06; I(l) -2.36 -1.21 2.51; I(l) 1.59 -2.92 1.45; I(l) 3.06 0.13 2.14"}, "notes_on_the_results": {"doubts": ["Cl*, with the layer, moves an atom of the slab by about 1.11 Å, so it doesn't simply lie on the face as that was cut."]}, "run_times": ["a search for a fragment's layers with the learned potential PET-MAD (103 atoms): 1,424 s on 16 vCPUs (AMD EPYC).", "anneals by molecular dynamics, and relaxations with a learned potential, and not DFT (97 atoms): 120 s on one shared H100.", "relaxations with a learned potential, and not DFT, 2 runs (97 to 98 atoms): 1 s each on one shared H100.", "rev-vdW-DF2 relaxation of a slab in our DFT code, 10 runs (97 to 98 atoms): 88 to 198 s each on 16 vCPUs (AMD EPYC).", "rev-vdW-DF2 single point on a slab in our DFT code, with a search for lower electronic states, 3 runs (97 to 98 atoms): 46 to 902 s each on 16 vCPUs (AMD EPYC, Intel Xeon).", "a search for a fragment's poses with the learned potential PET-MAD (88 atoms): 91 s on 16 vCPUs (AMD EPYC).", "a search for a fragment's poses among spectators with the learned potential PET-MAD (98 atoms): 382 s on 16 vCPUs (AMD EPYC).", "r²SCAN+rVV10 single point on a slab in our DFT code, with a search for lower electronic states, 2 runs (97 to 98 atoms): 263 to 493 s each on 16 vCPUs (AMD EPYC, Intel Xeon).", "optB88-vdW single point on a slab in our DFT code, with a search for lower electronic states, 2 runs (97 to 98 atoms): 71 to 99 s each on 16 vCPUs (AMD EPYC).", "RPBE single point on a slab in our DFT code, with a search for lower electronic states, 2 runs (97 to 98 atoms): 69 to 76 s each on 16 vCPUs (AMD EPYC).", "rev-vdW-DF2 force constants of an adsorbate by finite differences in our DFT code (98 atoms): 479 s on 16 vCPUs (Intel Xeon)."]}